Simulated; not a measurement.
{"formula": "Sc3CuO", "space_group": "Cmcm", "property": "surface energy and work function", "of": {"face": "(0 0 1)", "terminations": ["ScCu, with Sc at 1.65 Å beneath it as cut", "Sc, with O at 0.52 Å beneath it as cut"]}, "method": {"name": "r²SCAN on a slab", "program": "dft", "known_error": "In our r²SCAN tests, work functions were 0.2 eV too low on average and up to 0.7 (37 faces of 16 crystals), and five elements' mean surface energies within 21% of measurement; compounds' are untested."}, "notes": ["The slab was started in the crystal's magnetic order, and no other was tried at the face.", "The surface stress is rough: in our test on one face of a metal, it went from 0.8 to 1.9 N/m with the mesh and the thickness.", "The cut breaks 27.0 Sc–Sc (3.14 to 3.29 Å), 16.2 Sc–Cu (2.71 to 3.00 Å) and 5.4 Sc–O (2.26 Å) bonds per nm², for the two new faces together.", "The slab's two sides differ, so its energy and stress are their means, and any pair of numbers is in the order of the terminations.", "The slab is bare and stoichiometric. A learned potential (PET-OMat) chose its cut and starting positions, from which r²SCAN relaxed it, with its middle held. A reconstruction may have been missed, and no other thickness was tried.", "The remaining notes are on the crystal's structure and ground state.", "r²SCAN binds monovalent Cu in oxides too weakly against divalent Cu and the metal, by about 0.1 eV for each Cu atom in our test against measurement. So it makes Cu₂O unstable against CuO and Cu, though the real one is stable."], "caution": "The crystal's structure or ground state is in some doubt; see the notes after the results.", "values": {"mean_surface_energy_J_per_m2": 1.56, "work_function_eV": [3.5, 3.04], "mean_tensile_surface_stress_averaged_over_directions_N_per_m": 0.8, "outer_atoms_move_out_from_slab_middle_A": [{"Sc": -0.09, "Cu": -0.16}, {"Sc": -0.22}]}, "structure": {"cell": {"a": 3.29, "b": 11.266, "c": 8.659}, "sites": [["Sc", "4c", 0, 0.0579, 0.25], ["Sc", "8f", 0, 0.3713, 0.06], ["Cu", "4c", 0, 0.7477, 0.25], ["O", "4a", 0, 0, 0]], "relaxed_in": "r²SCAN", "starting_structure": "a calculated one from the Alexandria database", "slab": {"atoms": 20, "thickness_A": 17.3, "surface_cell": {"a": 3.29, "b": 5.87, "gamma": 73.7}}}, "ground_state": {"method": "r²SCAN", "program": "dft", "energy_above_hull_meV_per_atom": 60, "magnetic_order": "none"}, "notes_on_the_results": {"notes": ["Another cut of this face gives 1.55 J/m².", "The remaining notes are on the crystal's structure and ground state.", "The crystal lies 60 meV per atom above another structure of this formula, one from our own calculations in space group R-3c."]}, "run_times": {"this_property": ["The learned potential PET-OMat, first guess at the structure, which DFT may not use (10 atoms): 10 s on 4 vCPUs (AMD EPYC).", "The learned potential PET-OMat, screening and relaxations of candidate slabs, 3 runs (at most 96 atoms): from 32 s (1 face) to 3.1 min (13 faces) on 16 vCPUs (AMD EPYC), summing to 4.4 min.", "r²SCAN relaxation in a fixed cell, 5 runs (spin-polarised, cell with vacuum): from 97 s (20 atoms, 55 k-points, 5 steps) to 4.8 min (50 atoms, 25 k-points, 5 steps) on 16 vCPUs (AMD EPYC), summing to 20 min.", "r²SCAN single point, 10 runs (spin-polarised): from 81 s (10 atoms, 1,428 k-points) to 7.2 min (20 atoms, 170 k-points, cell with vacuum) on 16 vCPUs (AMD EPYC), summing to 35 min.", "Together these used 16 vCPU-hours.", "These runs were for 5 cuts of its faces together."]}}